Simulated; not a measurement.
{"formula": "Mg4RhZn", "space_group": "I4/mcm", "property": "orbital make-up of the electronic states", "method": {"name": "r²SCAN, with Löwdin's projections of the states", "program": "our DFT code", "known_error": "In our tests on 61 crystals, our DFT code and VASP agreed within 0.05 eV on a centre and 1 point on a share nine times in ten, but another choice of orbitals often changes a share by 10 to 60% of itself, and typically moves a centre by 0.1 eV, or by 0.3 for an early metal's d and 0.7 for a metal's p."}, "notes": ["Our DFT code projects the states on free atoms' orbitals, made orthogonal by Löwdin's method, and our own script averages over energy, so counts and shares are approximate.", "A shell's centre is the mean energy of the middle 80% of its filled states, over all its element's atoms, and its marks are the means around their 10% and 90% points. Its count includes its share of the bonds, so a formally empty shell has one too.", "In our tests against measurement (in arXiv:1505.05245 and arXiv:2007.11150), r²SCAN put the d states of Zn and Cd 1.6 to 3.2 eV too high.", "Energies are from the Fermi level, and states are counted down to −12 eV, or −17 for Zn 3d. A shell may have gaps between its marks, so its centre is a mean and needn't be a level. Weight in a distant band can pull a mark far out, and the centre too.", "Densities of states are of both spins, and are converged to about 5%, except beside narrow peaks and in dips. Those at the Fermi level are averaged over about 0.1 eV, so beside a steep edge they take in its tail."], "caution": "Some of these results are doubtful; see the notes after them.", "values": {"filled_shells": {"Rh 4d": {"electrons_per_atom": 9.1, "centre_eV": -2.4, "lower_mark_eV": -3.4, "upper_mark_eV": -1.3}, "Zn 3d": {"electrons_per_atom": 10.0, "centre_eV": -7.5, "lower_mark_eV": -7.6, "upper_mark_eV": -7.4}}, "states_at_the_fermi_level_per_eV_per_atom": 0.42, "mean_states_per_eV_per_atom_in_ranges_from_the_fermi_level": {"−1.5 to 0 eV": 0.4, "−0.3 to 0 eV": 0.43, "0 to 0.3 eV": 0.41, "0 to 1.5 eV": 0.35}, "shares_at_the_fermi_level_percent": {"Rh 4d": 19, "the rest": 81}, "states_at_the_fermi_level_per_eV_per_atom_of_its_element": {"Rh 4d": 0.48, "Zn 3d": 0.008}}, "structure": {"cell": {"a": 6.42, "c": 11.094}, "sites": [["Mg", "16l", 0.1751, 0.6751, 0.1369], ["Rh", "4a", 0, 0, 0.25], ["Zn", "4c", 0, 0, 0]], "relaxed_in": "r²SCAN", "starting_structure": "a calculated one from the Alexandria database"}, "ground_state": {"method": "r²SCAN", "program": "our DFT code", "energy_above_hull_meV_per_atom": 62, "magnetic_order": "none"}, "notes_on_the_results": {"notes": ["Within 1.5 eV of the Fermi level the density of states, per eV and atom and averaged over about 0.1 eV, is highest (0.46) at −0.20 eV. Within 1.5 eV of the Fermi level it is lowest (0.28) at +0.65 eV.", "The rest of the states lies in shells that aren't named, such as most elements' outer s, or in no orbital, as between the atoms. At the Fermi level it is so large that the named shells are a poor description. Most metals' empty p shells aren't projected on, so their neighbours' counts and shares take in part of that weight."]}, "run_times": {"this_property": ["Our DFT code, r²SCAN single point with density of states (12 atoms, 7×7×7 k-mesh, 12×12×12 k-mesh for the density of states): 20 s on 16 vCPUs (AMD EPYC)."]}}